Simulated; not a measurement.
{"formula": "Ca2Pt6As", "space_group": "C2/m", "property": "plasma frequency and Fermi velocity", "method": {"name": "r²SCAN", "program": "The DFT code and BoltzTraP2 26.3.1", "known_error": "In our tests on 28 metals, its plasma frequencies missed the measured ones by 13% in the median and were mostly too high, most of all in the magnets Fe and FeSn, at 1.7 and 2.6 times the measured."}, "notes": ["BoltzTraP2 interpolated the bands from 999 irreducible k-points. The sums over the Fermi surface are at 300 K, without spin–orbit coupling. The plasma frequency is Drude's, unscreened. All electrons are taken to have one mean free path λ, which isn't calculated. Correlations that make electrons heavier are left out."], "values": {"plasma_frequency_eV": 4.0, "rms_fermi_velocity_1e5_m_per_s": 4.9, "resistivity_times_mean_free_path_1e-16_ohm_m2": 15.8, "lowest_plasma_frequency_eV": 3.48, "highest_plasma_frequency_eV": 4.65, "resistivity_times_mean_free_path_along_best_axis_1e-16_ohm_m2": 11.5, "resistivity_times_mean_free_path_along_worst_axis_1e-16_ohm_m2": 20.6}, "structure": {"cell": {"a": 9.648, "b": 5.572, "c": 6.233, "beta": 104.18}, "sites": [["Ca", "4i", 0.358, 0, 0.142], ["Pt", "4i", 0.117, 0, 0.6909], ["Pt", "8j", 0.1392, 0.2555, 0.3115], ["As", "2a", 0, 0, 0]], "relaxed_in": "r²SCAN", "starting_structure": "a calculated one from the Alexandria database"}, "ground_state": {"method": "r²SCAN", "program": "dft", "energy_above_hull_meV_per_atom": 48, "magnetic_order": "none"}, "notes_on_the_results": {"notes": ["The plasma frequency is 4.65 eV at 3° from [101], 3.77 at 22° from [10−1] and 3.48 along b, with a root mean square of 4.00. On their own k-mesh, these sums have 0.46 states per eV and atom at the Fermi level.", "The resistivity times λ is 11.5 × 10⁻¹⁶ Ω m² at 10° from [101], 18.4 at 15° from [10−1] and 20.6 along b, with a harmonic mean of 15.8."]}, "run_times": {"this_property": ["r²SCAN single point with band energies, 5 runs (9 atoms, 294 k-points): from 12 s (bands at 144 k-points) to 29 s (bands at 999 k-points) on 16 vCPUs (AMD EPYC), summing to 99 s.", "BoltzTraP2, band interpolation and Boltzmann transport, 3 runs (9 atoms): from 4 s (5 bands, 144 irreducible k-points) to 10 s (6 bands, 999 irreducible k-points) on 4 vCPUs (AMD EPYC), summing to 19 s.", "Together these used 28 vCPU-minutes."]}}